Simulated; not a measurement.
{"formula": "ZnC2O4", "space_group": "P2_1/c", "property": "lattice thermal conductivity", "of": {"temperature_K": 600}, "method": {"name": "the phonons' Boltzmann equation with three-phonon, four-phonon and isotope scattering, and wave-like tunnelling between branches, on forces from r²SCAN", "program": "The DFT code, phono3py 4.13 and FourPhonon 1.3, with our own scripts for the force constants", "known_error": "In our tests near 300 K, some in PBEsol, crystals that were too anharmonic for this method or had imaginary modes came out at 0.3 to 4 times the measured value."}, "notes": ["The crystal is taken as perfectly ordered, and any mixing of its elements on one kind of site, as in a solid solution, would usually lower the conductivity, and greatly if their masses differ widely.", "An element's sites are numbered in the order in which the structure lists them.", "Wavevectors q are in the reciprocal axes of the conventional cell.", "The remaining notes are on the crystal's structure and ground state.", "The gap in r²SCAN is typically 20 to 30% too narrow, by our tests."], "caution": "Some of these results are doubtful; see the notes after them.", "values": {"conductivity_W_per_m_K": null}, "structure": {"cell": {"a": 5.331, "b": 5.118, "c": 6.132, "beta": 119.68}, "sites": [["Zn", "2a", 0, 0, 0], ["C", "4e", 0.4554, 0.1182, 0.9101], ["O", "4e", 0.2015, 0.2029, 0.8223], ["O", "4e", 0.3574, 0.7099, 0.6351]], "relaxed_in": "r²SCAN", "starting_structure": "a calculated one from the Materials Project"}, "ground_state": {"method": "r²SCAN", "program": "dft", "energy_above_hull_meV_per_atom": 81, "magnetic_order": "none"}, "notes_on_the_results": {"notes": ["The conductivity isn't settled, since at 600 K the calculated widths of its phonons are on average 16.6% of their frequencies, counting none as over 100%, and we trust this perturbation theory only up to 8%. Without four-phonon scattering, whose calculated rates are unsure once they are so high, the mean width would be 8.7%. The fitted force constants give no imaginary phonon.", "The solution itself came to 1.13 W/(m K), as a mean over directions. That and the figures below may be far off, and count as no values. In our tests, crystals that were too anharmonic mostly came out at 0.4 to 0.9 times their measured conductivities, but CuI at 4 times. The force constants were fitted to the forces in 100 randomly displaced supercells, with Born charges found by perturbation theory with r²SCAN.", "By direction, the solution came to 1.91 W/(m K) along a, 0.69 along b and 0.98 along c, and its principal values are 0.69, 0.77 and 1.92. The lowest lies along b.", "The heat capacity is 3.21 MJ/(m³ K). In displacements as large as classical thermal motion's, the cubic forces are 17% of the harmonic ones. The strongest bonds set that figure, which says little of a loosely held atom. Over all the modes, most of which carry little heat, the phonons' widths are on average 16.6% of their frequencies, and would be 8.7% without four-phonon scattering. Four-phonon collisions make 39% of the scattering of those that carry the heat.", "Half of the heat is carried by phonons below 137 cm⁻¹, and nine tenths below 294, in a spectrum that reaches 1749 and whose widest gap runs from 925 to 1336. Half is carried by free paths of over 1.1 nm, in modes that hold 2.0% of the heat capacity. Half is carried by phonons that are faster than 3.1 km/s, and half by those that live longer than 0.38 ps. These medians follow whichever modes still carry the heat, so more scattering can raise them. Those figures are of the mean over directions. In the worst one, half of the heat is carried by modes that hold 1.2% of the heat capacity, and the carriers' velocities have a median component that way of 1.5 km/s, and their lifetimes a median of 0.38 ps. In the best, those are 1.7%, 3.2 km/s and 0.34 ps.", "By frequency, in steps of 100 cm⁻¹ from zero, the shares of the heat are 32, 45, 12, 2, 0, 2, 0, 0 and 0%, with 5% above 900. By branch, counted from the lowest at each wavevector, the first 6 carry 14, 11, 4, 6, 3 and 13%, and the other 36 together 49%.", "These are the 8 modes with the largest shares of the heat on this mesh of 567 wavevectors, each with its number of equivalent wavevectors, its frequency, speed and lifetime, and their joint share: branch 1 at q = (0, 0, 1/7), ×2, 28 cm⁻¹, 3.1 km/s, 17 ps, 5.7%; branch 2 at q = (0, 1/9, 1/7), ×4, 34 cm⁻¹, 3.2 km/s, 7.1 ps, 4.2%; branch 1 at q = (0, 1/9, 0), ×2, 20 cm⁻¹, 2.6 km/s, 9.2 ps, 2.0%; branch 1 at q = (0, 1/9, 1/7), ×4, 24 cm⁻¹, 2.5 km/s, 4.2 ps, 1.6%; branch 6 at q = (2/9, 1/9, −1/7), ×4, 124 cm⁻¹, 6.9 km/s, 0.59 ps, 1.4%; branch 4 at q = (1/9, 2/9, −1/7), ×4, 80 cm⁻¹, 5.2 km/s, 1.1 ps, 1.3%; branch 2 at q = (0, 1/9, 0), ×2, 28 cm⁻¹, 3.8 km/s, 2.9 ps, 1.3%; branch 6 at q = (2/9, 2/9, −1/7), ×4, 129 cm⁻¹, 6.5 km/s, 0.58 ps, 1.0%. The modes nearest Γ also stand for the longer waves that the mesh misses, so their shares, and those of the lowest frequencies, depend on the mesh. The four-phonon rates are sampled at random, so the lifetime and share of a mode that is scattered mostly that way can be far off.", "It would be 58% higher without four-phonon scattering, the same with one isotope of each element, and the same by relaxation times. Tunnelling between modes gives 52% of it, or 0.59 W/(m K), which is left out of the shares of the heat above. Our own correction for the longest sound waves, which phono3py's mesh samples poorly, gives 4% of the conductivity. In grains of 100 nm, whose walls scatter every phonon, it is 1.10 W/(m K), or 97% as much. Of the heat in those grains, tunnelling aside, half is carried below 141 cm⁻¹ and nine tenths below 333, and the lowest three branches carry 26%. With the bulk crystal's tunnelling, the conductivity within such a grain is 1.89 W/(m K) along a, 0.67 along b and 0.94 along c. Tunnelling isn't calculated again for the mean values without four-phonon scattering, with one isotope of each element and in grains, but is held at 0.59 W/(m K).", "By the fitted force constants, the lowest optical mode at Γ is 56 cm⁻¹, with 69% of its kinetic energy on Zn and 23% on O (14% on O2); and the lowest mode of the waves that double the cell, at q = (1/2, 0, 1/2), is 51 cm⁻¹, with 96% of its kinetic energy on Zn.", "At 600 K its phonons are strongly damped. Heat then also shifts their frequencies, which is left out, and can change the value by a third or more.", "A separate calculation of its harmonic spectrum, by frozen waves, found no imaginary mode at its own wavevectors."]}, "run_times": {"this_property": ["Drawing of randomly displaced supercells: 2 s on 4 vCPUs (AMD EPYC).", "r²SCAN single point, 54 runs: from 6 s (70 atoms, 6 k-points) to 16 s (70 atoms, 12 k-points) on 16 vCPUs (AMD EPYC), summing to 8.7 min.", "r²SCAN single point, 50 runs: from 10 s (56 atoms, 4 k-points) to 24 s (56 atoms, 2×2×2 k-mesh) on 4 vCPUs (AMD EPYC), summing to 13 min.", "r²SCAN DFPT permittivity and Born charges with their ground state (14 atoms, 72 k-points, further k-points of its own for the field's response): 8 s on 16 vCPUs (AMD EPYC).", "phono3py and FourPhonon, phonon Boltzmann transport with three-phonon scattering and randomly sampled four-phonon processes, after a fit of force constants to given forces (14 atoms, 567 three-phonon q-points): 5.0 min on 16 vCPUs (AMD EPYC).", "Together these used 4.5 vCPU-hours."]}}